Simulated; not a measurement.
{"formula": "Rb2Cu2ScS4", "space_group": "C2/m", "property": "relaxed structure and formation energy", "method": {"name": "r²SCAN", "program": "dft", "known_error": "On compounds other than oxides and halides in our tests, it missed measured formation enthalpies by 0.06 eV per atom and volumes by 1.6% on average. Its competing phases and elements may have used any of our builds. Put on one zero, their energies agreed within 0.13 meV per atom in nine of ten, but about one magnetic run in fifty ended in another state."}, "notes": ["A learned potential took the relaxation's first steps, and DFT finished it. No distortion of lower symmetry was looked for, except any that an order of spins or orbitals brings, so the crystal may be unstable against one.", "The hull is built from a list of measured and predicted phases of these elements, in the same method. Most of those were relaxed by a learned potential and then loosely by DFT, which in a few left the potential's cell as it was.", "In our tests the cohesive energies of 22 transition metals missed by 0.4 eV per atom on average, and a compound carries its elements' errors in proportion.", "The states at the Fermi level are averaged over about 0.1 eV.", "A label such as S1 counts that element's sites, in the structure's order.", "The formation energy is relative to bcc Rb, fcc Cu, hcp Sc (ferromagnetic in r²SCAN, unlike the real metal; the moments lower that metal by about 40 meV per Sc atom) and orthorhombic S₈.", "Our list of phases has no other structure of this formula, so none was compared."], "values": {"formation_energy_eV_per_atom": -1.271, "energy_above_hull_meV_per_atom": 4, "cohesive_energy_eV_per_atom": 4.06, "band_gap_eV": 0.0, "states_at_fermi_level_per_eV_per_atom": 0.33, "unenhanced_sommerfeld_coefficient_mJ_per_K2_per_mol_of_atoms": 0.78, "density_g_per_cm3": 3.96, "volume_Å3_per_atom": 21.97, "magnetic_order": "none", "dimensions_of_bonding": 3, "is_polar": false, "nearest_neighbours_Å": {"Cu–S": 2.31, "Sc–S": 2.6, "Rb–S": 3.32}, "neighbours": {"Rb": "7 S (2 at 3.32, 2 at 3.33 and 3 at 3.41 Å)", "Cu": "4 S (2 at 2.31, 1 at 2.33 and 1 at 2.37 Å), 2 Cu at 2.67 Å and 2 Sc at 3.22 Å [CuS₄ tetrahedron]", "Sc": "6 S (4 at 2.60 and 2 at 2.68 Å) and 4 Cu at 3.22 Å [ScS₆ octahedron, angles 87 to 93°]", "S1": "3 Cu (2 at 2.31 and 1 at 2.37 Å), 1 Sc at 2.68 Å and 3 Rb (2 at 3.33 and 1 at 3.41 Å)", "S2": "1 Cu at 2.33 Å, 2 Sc at 2.60 Å and 4 Rb (2 at 3.32 and 2 at 3.41 Å)"}, "shortest_distances_of_other_pairs_Å": {"Rb–Rb": 3.57, "Rb–Cu": 3.73, "Sc–Sc": 3.78}, "lowest_mixture_of_other_formulas": [{"formula": "RbCu2S2", "space_group": "I4/mmm", "share_of_atoms": 0.556, "formation_energy_eV_per_atom": -0.7, "structure_is_by_analogy": true}, {"formula": "RbScS2", "space_group": "R-3m", "share_of_atoms": 0.444, "formation_energy_eV_per_atom": -1.994}], "energy_above_that_mixture_meV_per_atom": 4}, "structure": {"cell": {"a": 14.191, "b": 3.779, "c": 7.748, "beta": 107.87}, "sites": [["Rb", "4i", 0.1316, 0, 0.5524], ["Cu", "4i", 0.3184, 0, 0.0138], ["Sc", "2a", 0, 0, 0], ["S", "4i", 0.1961, 0, 0.1638], ["S", "4i", 0.4785, 0, 0.2149]], "relaxed_in": "r²SCAN", "before_relaxation": {"source": "a calculated one from the Alexandria database", "space_group": "C2/m", "cell": {"a": 14.257, "b": 3.812, "c": 7.788, "beta": 107.76}, "sites": [["Rb", "4i", 0.1323, 0, 0.5544], ["Cu", "4i", 0.3201, 0, 0.0146], ["Sc", "2a", 0, 0, 0], ["S", "4i", 0.1956, 0, 0.1634], ["S", "4i", 0.4796, 0, 0.2152]]}}, "notes_on_the_results": {"notes": ["Through its 4 S, Cu shares edges with 2 Cu and 2 Sc, and corners with 2 Cu (Cu–S–Cu 110°) and 1 Sc. Through its 6 S, Sc shares edges with 4 Cu and 2 Sc, and corners with 2 Cu. That count leaves out Rb.", "No lower state came from starting with parallel or opposed spins."]}, "run_times": {"relaxation_and_ground_state": ["The learned potential PET-MAD, first guess at the structure, which DFT may not use (9 atoms): 18 s on 4 vCPUs (AMD EPYC).", "r²SCAN single point, 7 runs (9 atoms): from 12 s (160 k-points, light settings) to 45 s (160 k-points, spin-polarised, light settings) on 4 vCPUs (Intel Xeon), summing to 2.8 min.", "r²SCAN single point, 5 runs: from 11 s (9 atoms, 525 k-points) to 30 s (18 atoms, 96 k-points, spin-polarised, light settings) on 16 vCPUs (Intel Xeon), summing to 98 s.", "r²SCAN relaxation (9 atoms, 200 k-points, 5 steps): 16 s on 16 vCPUs (Intel Xeon).", "r²SCAN single point with band energies (9 atoms, 225 k-points, bands at 333 k-points): 18 s on 16 vCPUs (Intel Xeon).", "Together these used 48 vCPU-minutes."]}}